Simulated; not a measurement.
{"formula": "Li2YNpO6", "space_group": "R-3", "property": "relaxed structure and formation energy", "method": {"name": "r²SCAN", "program": "dft", "known_error": "On compounds of Pa to Cm in our tests, with or without rVV10, it missed over 50 measured formation enthalpies by 0.07 to 0.08 eV per atom and 147 volumes by 2.2% on average."}, "notes": ["A learned potential took the relaxation's first steps, and DFT finished it. No distortion of lower symmetry was looked for, except any that an order of spins or orbitals brings, so the crystal may be unstable against one.", "The values with spin–orbit coupling rest on a further run, with no atom moved. All the others leave it out. With Pa to Cm we haven't tested the coupling's effect on the formation energy against measurement, and it can differ much between functionals and between programs.", "The hull is built from a list of measured and predicted phases of these elements, in the same method. Most of those were relaxed by a learned potential and then loosely by DFT, which in a few left the potential's cell as it was.", "In our tests the cohesive energies of 22 transition metals missed by 0.4 eV per atom on average, and a compound carries its elements' errors in proportion.", "In our tests the cohesive energies of Th to Cm missed by up to 1 eV per atom.", "The formation energy is relative to bcc Li, hcp Y (ferromagnetic in r²SCAN, unlike the real metal; the moments lower that metal by about 40 meV per Y atom), α-Np and O₂ molecules.", "Our list of phases has no other structure of this formula, so none was compared.", "Neptunium has no stable isotope, so this crystal is radioactive.", "Where empty 5f levels set the gap, that in r²SCAN can be far narrower than a hybrid functional's, and we haven't tested it against measurement.", "With spin–orbit coupling a gap in r²SCAN is usually too narrow, so it needn't be nearer the real one than the gap without."], "values": {"formation_energy_eV_per_atom": -2.872, "energy_above_hull_meV_per_atom": 62, "cohesive_energy_eV_per_atom": 5.74, "band_gap_eV": 1.44, "gap_is_direct": true, "least_direct_gap_eV": 1.44, "density_g_per_cm3": 5.79, "volume_Å3_per_atom": 12.51, "magnetic_order": "none", "formation_energy_with_spin_orbit_eV_per_atom": -2.915, "band_gap_with_spin_orbit_eV": 1.15, "least_direct_gap_with_spin_orbit_eV": 1.17, "dimensions_of_bonding": 3, "is_polar": false, "nearest_neighbours_Å": {"Li–O": 1.97, "Np–O": 2.01, "Y–O": 2.27}, "neighbours": {"Li": "6 O (3 at 1.97 and 3 at 2.42 Å) [LiO₆ octahedron, uneven bonds, angles 77 to 113°]", "Y": "6 O at 2.27 Å [YO₆ octahedron, angles 83 to 97°]", "Np": "6 O at 2.01 Å [NpO₆ octahedron]", "O": "2 Li at 1.97 and 2.42 Å, 1 Np at 2.01 Å and 1 Y at 2.27 Å"}, "shortest_distances_of_other_pairs_Å": {"Li–Np": 3.11, "Li–Y": 3.13, "Li–Li": 3.26, "Y–Np": 4.0}, "lowest_mixture_of_other_formulas": [{"formula": "Li2NpO4", "space_group": "Pnma", "share_of_atoms": 0.467, "formation_energy_eV_per_atom": -2.779, "structure_is_by_analogy": true}, {"formula": "Y6NpO12", "space_group": "R-3", "share_of_atoms": 0.317, "formation_energy_eV_per_atom": -3.783, "structure_is_by_analogy": true}, {"formula": "Li4NpO5", "space_group": "I4/m", "share_of_atoms": 0.167, "formation_energy_eV_per_atom": -2.626, "structure_is_from": "the Materials Project"}, {"formula": "O2", "space_group": "C2/m", "share_of_atoms": 0.05, "formation_energy_eV_per_atom": -0.028, "structure_is_from": "the Materials Project"}], "energy_above_that_mixture_meV_per_atom": 62}, "structure": {"cell": {"a": 5.306, "c": 15.391}, "sites": [["Li", "6c", 0, 0, 0.2032], ["Y", "3a", 0, 0, 0], ["Np", "3b", 0, 0, 0.5], ["O", "18f", 0.008, 0.3613, 0.2389]], "relaxed_in": "r²SCAN", "before_relaxation": {"source": "a calculated one from the Alexandria database", "space_group": "R-3", "cell": {"a": 5.37, "c": 15.544}, "sites": [["Li", "6c", 0, 0, 0.2019], ["Y", "3a", 0, 0, 0], ["Np", "3b", 0, 0, 0.5], ["O", "18f", 0.0076, 0.3646, 0.2388]]}}, "notes_on_the_results": {"notes": ["Through its 6 O, Li shares a face with 1 Y, edges with 3 Li and 3 Np, and corners with 3 Y. Through its 6 O, Y shares faces with 2 Li, and corners with 6 Li and 6 Np. Through its 6 O, Np shares edges with 6 Li, and corners with 6 Y.", "No moments survive from a start with parallel spins.", "The band gap is direct, at the zone-boundary point k = (0, 0.5, 1). The valence bands are as high at a point near k = (0.6, −0.47, 0.57), to within 0.01 eV. Here k is in the reciprocal axes of the conventional cell."]}, "run_times": {"relaxation_and_ground_state": ["The learned potential PET-OMat, first guess at the structure, which DFT may not use (10 atoms): 10 s on 4 vCPUs (AMD EPYC).", "r²SCAN single point, 3 runs (10 atoms): from 9 s (4×4×4 k-mesh) to 18 s (81 k-points, spin-polarised) on 4 vCPUs (Intel Xeon), summing to 39 s.", "r²SCAN single point (10 atoms, 81 k-points, spin-polarised): 11 s on 16 vCPUs (Intel Xeon).", "r²SCAN relaxation (10 atoms, 81 k-points, 7 steps): 41 s on 4 vCPUs (Intel Xeon).", "r²SCAN single point with band energies, 3 runs (10 atoms, 81 k-points): from 8 s (bands at 30 k-points) to 14 s (bands at 92 k-points) on 4 vCPUs (Intel Xeon), summing to 31 s.", "r²SCAN+SOC single point with band energies (10 atoms, 4×4×4 k-mesh, bands at 11 k-points): 50 s on 4 vCPUs (Intel Xeon).", "r²SCAN+SOC single point with band energies (10 atoms, 4×4×4 k-mesh, with a search for the band edges over many further k-points): 56 s on 16 vCPUs (Intel Xeon).", "Together these used 29 vCPU-minutes."]}}